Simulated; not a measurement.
{"formula": "Bi2Se3", "space_group": "R-3m", "property": "a dopant's or impurity's charge states, levels and formation energy", "of": {"defect": "interstitial Au"}, "series": ["Guests between the atoms in Bi2Se3 (R-3m)", "Au between the atoms in different crystals"], "results": {"r²SCAN+rVV10": {"method": {"name": "r²SCAN+rVV10 supercell at one k-point, searched from several starting structures in PBEsol, corrected for its size, and set against HSE06's band edges, with the energies of the states that are stable or nearly so from a larger supercell of 95 atoms at four k-points", "program": "VASP 6.6.1 for the supercells and the alignment of the band edges, and our DFT code for the host's permittivities, gap in HSE06 and competing phases, with our own scripts for the search, the relaxations and the size correction", "known_error": "As it's run here, against 10 measured levels of interstitials (all in Si or Ge), this method was 0.08 eV off on average, or 7% of the gap (18% at worst), where guessing mid-gap is 27% off. Any that it didn't find in the gap (2) count as at its edge. That passed our mark. As it's run here, against 33 measured levels of 4d and 5d metals on a site (21 in Si or Ge), this method was 0.18 eV off on average, or 14% of the gap (35% at worst), and mostly too high, where guessing mid-gap is 26% off. Any that it didn't find in the gap (5) count as at its edge. That passed our mark. For impurities of all sorts it missed our pass mark in Ge, since it lacked over a fifth of the levels and it often mistook the change from one guest to another: 29 levels were 24% of the gap off on average, and mostly too high. The tests of the method as it's run here weren't blind: the calculation, and our rules for which values count, were refined after results on those cases had been seen, though nothing was fitted to them. Formation energies were checked only for 8 interstitial 3d metals in Si, and were 0.43 eV (16%) from measured ones on average, and mostly too low.", "formation_energies": "They are VASP's, all shifted by under 0.01 eV, which is our DFT code's difference from it on single points at a charge of +1, each with its own elements. That is because VASP's PAW files here are lighter."}, "values": {"host_band_gap_in_HSE06_eV": 0.81, "stable_charges": [1, 0], "further_charges_may_be_stable": true, "transition_levels": [{"charges": "+1/0", "rests_on": "a hydrogen-like model with r²SCAN's band mass", "above_valence_band_eV": 0.81, "below_conduction_band_eV": 0.0, "kind": "shallow donor"}], "formation_energy_with_fermi_level_at_valence_band_top_eV": {"+3": 0.6, "+2": 0.58, "+1": 0.45, "0": 1.25}, "formation_energy_with_fermi_level_in_mid_gap_eV": 0.85, "growth_for_these_energies": {"favours_the_defect": "most", "chemical_potentials_from_elements_at_0_K_eV": {"Au": 0.0}, "in_equilibrium_with": ["elemental Au"]}}, "bader_charges": {"method": "Bader's partition of r²SCAN+rVV10's density in our DFT code, on VASP's structures and spins, in units of e. They are usually much smaller than formal charges.", "by_the_cell's_charge": {"+1": {"guest": -0.04, "nearest_neighbours": [{"element": "Bi", "count": 1, "mean_charge": 1.09, "in_the_perfect_crystal": 1.11}, {"element": "Se", "count": 3, "mean_charge": -0.55, "in_the_perfect_crystal": -0.66}]}}}, "second_code": {"method": "Our DFT code repeated the stable states in r²SCAN+rVV10 as single points on VASP's structures and spins, with its own PAW files and its own energies of the elements. It then searched each for a lower electronic state, with the spin free and the atoms held. The structures, the band edges, any change in a larger supercell and any hydrogen-like estimate are taken from the first calculation, so those aren't checked.", "formation_energy_from_the_elements_in_mid_gap": {"VASP_eV": 0.85, "dft_eV": 0.85, "difference_as_percent": 0.5}, "search_by_charge": {"+1": "It found no state more than 0.05 eV lower."}}}, "HSE06": {"method": {"name": "HSE06 supercell at one k-point, with the atoms relaxed from where r²SCAN+rVV10 left them after a search in PBEsol, and corrected for its size, with r²SCAN+rVV10's changes of energy in a larger supercell of 95 atoms at four k-points", "program": "Our DFT code, after the semilocal runs in VASP 6.6.1, with our own scripts for the search, the relaxations and the size correction", "known_error": "As it's run here, against 9 measured levels of interstitials (all in Si or Ge), this method was 0.13 eV off on average, or 12% of the gap (28% at worst), where guessing mid-gap is 26% off. Any that it didn't find in the gap (2) count as at its edge. That missed our pass mark, since it lacked over a fifth of the levels. It gave no value for 1 more. As it's run here, against 33 measured levels of 4d and 5d metals on a site (21 in Si or Ge), this method was 0.12 eV off on average, or 10% of the gap (32% at worst), and mostly too high, where guessing mid-gap is 26% off. Any that it didn't find in the gap (6) count as at its edge. That passed our mark. For impurities of all sorts it missed our pass mark in Ge, since it lacked over a fifth of the levels and it often mistook the change from one guest to another: 30 levels were 24% of the gap off on average, and mostly too high. The tests of the method as it's run here weren't blind: the calculation, and our rules for which values count, were refined after results on those cases had been seen, though nothing was fitted to them."}, "values": {"host_band_gap_eV": 0.84, "stable_charges": [3, 1, 0], "further_charges_may_be_stable": true, "transition_levels": [{"charges": "+3/+1", "above_valence_band_eV": 0.08, "below_conduction_band_eV": 0.75}, {"charges": "+1/0", "rests_on": "a hydrogen-like model with r²SCAN's band mass", "above_valence_band_eV": 0.84, "below_conduction_band_eV": 0.0, "kind": "shallow donor"}]}}, "DD-RSH-CAM": {"method": {"name": "DD-RSH-CAM supercell at one k-point, with the atoms relaxed from where r²SCAN+rVV10 left them after a search in PBEsol, and corrected for its size, with r²SCAN+rVV10's changes of energy in a larger supercell of 95 atoms at four k-points", "program": "Our DFT code, after the semilocal runs in VASP 6.6.1, with our own scripts for the search, the relaxations and the size correction", "known_error": "As it's run here, against 9 measured levels of interstitials (all in Si or Ge), this method was 0.23 eV off on average, or 20% of the gap (54% at worst), and mostly too high, where guessing mid-gap is 26% off. Any that it didn't find in the gap (2) count as at its edge. That missed our pass mark, since it lacked over a fifth of the levels. It gave no value for 1 more. As it's run here, against 31 measured levels of 4d and 5d metals on a site (21 in Si or Ge), this method was 0.17 eV off on average, or 13% of the gap (32% at worst), and mostly too high, where guessing mid-gap is 25% off. Any that it didn't find in the gap (6) count as at its edge. That passed our mark. It gave no value for 2 more. For impurities of all sorts it missed our pass mark in Ge, since it lacked over a fifth of the levels and it often mistook the change from one guest to another: 30 levels were 23% of the gap off on average, and mostly too high. The tests of the method as it's run here weren't blind: the calculation, and our rules for which values count, were refined after results on those cases had been seen, though nothing was fitted to them."}, "values": {"host_band_gap_eV": 0.75, "stable_charges": [1, 0], "further_charges_may_be_stable": true, "transition_levels": [{"charges": "+1/0", "rests_on": "a hydrogen-like model with r²SCAN's band mass", "above_valence_band_eV": 0.75, "below_conduction_band_eV": 0.0, "kind": "shallow donor"}]}}}, "agreement": "The functionals r²SCAN+rVV10, HSE06 and DD-RSH-CAM agree that this defect can turn positive (a donor level), but not on its charges: in r²SCAN+rVV10 and DD-RSH-CAM it is stable at a charge of +1 and 0; in HSE06 at +3, +1 and 0. A level counts here however deep it is, and needn't dope the crystal. Further charges may be stable in each. The one level that can be compared is (+1/0): r²SCAN+rVV10, HSE06 and DD-RSH-CAM make it shallow by the same hydrogen-like model, and differ by under 1% of the gap. These results aren't independent: the hybrids start from r²SCAN+rVV10's structures and spins, or from each other's, and try no other charge, and r²SCAN+rVV10 takes HSE06's band edges.", "formation_energy_from_the_elements_in_mid_gap": {"about": "The guest comes from its element at 0 K, and any atom that it replaces returns to its own, so no compound limits their chemical potentials. The Fermi level is in the middle of HSE06's gap, and each method has its own lowest charge there. The elements have r²SCAN's structures and magnetic orders in each method, but for weak moments and moves worth under 0.05 eV, and any change that r²SCAN found in a larger supercell is added in each. Unless it's noted otherwise, the r²SCAN and rev-vdW-DF2 values are VASP's, shifted by our DFT code's difference from it on single points in r²SCAN. The HSE06 value comes from the same code and supercells as its levels, with no dispersion forces. The rev-vdW-DF2 value comes from single points in VASP on r²SCAN's structures and spins, at each charge within 0.5 eV of the lowest in r²SCAN. HSE06's and rev-vdW-DF2's formation energies haven't been checked against measurements.", "r²SCAN+rVV10": {"program": "VASP, shifted towards our DFT code", "charge": 1, "energy_eV": 0.85}, "HSE06": {"program": "our DFT code", "charge": 1, "energy_eV": 0.74, "by_charge_with_fermi_level_at_valence_band_top_eV": {"+3": 0.15, "+1": 0.32}}, "rev-vdW-DF2": {"program": "VASP, shifted towards our DFT code", "charge": 1, "energy_eV": 0.82}, "agreement": {"on_the_sign": "they agree", "spread_eV": 0.11, "spread_as_percent_of_the_mean_size": 14}}, "explaining_quantities": {"about": "These are for the first supercell, and the charges that came out stable, except those whose energy is only an estimate. Each functional relaxes from the last one's structure, and stops once it's predicted to gain under 8 meV more (16 in r²SCAN, after its first step), so distances may be a few hundredths of an Å off its own minimum, or still the last one's. One k-point can split bonds that should be equal, by as much as 6% for a soft centre in a narrow gap, and so a splitting of that size doesn't show a real distortion. A guest's move off its site may be false too. Orbitals are Kohn–Sham ones at the supercell's one k-point, which misses the band edges, and count from that functional's own valence-band top with no correction for the cell's charge, so they aren't transition levels. The nearest atoms needn't all be bonded.", "host_band_edges_on_r²SCAN+rVV10's_structure_with_the_mean_potentials_aligned": {"r²SCAN+rVV10": {"valence_band_top_eV": 0.0, "conduction_band_bottom_eV": 0.59}, "HSE06": {"valence_band_top_eV": -0.17, "conduction_band_bottom_eV": 0.64}}, "host_static_permittivity_in_r²SCAN_principal_values": [14.5, 81.7, 81.7], "r²SCAN+rVV10": {"moments_and_shares": "within VASP's atomic spheres", "by_charge": {"+1": {"nearest_atoms_Å": {"Se": [2.46, 2.46, 2.73], "Bi": [2.77]}, "largest_move_of_a_host_atom_Å": 0.52, "the_cell's_moment_μB": 0, "highest_filled_orbital": {"eV": -0.25, "percent_on_the_guest": 8}, "lowest_empty_orbital": {"eV": 1.11, "percent_on_the_guest": 2}}}}, "HSE06": {"moments_and_shares": "Hirshfeld's and Voronoi's, in our DFT code", "by_charge": {"+3": {"nearest_atoms_Å": {"Se": [2.4, 2.5, 2.57], "Bi": [2.98]}, "largest_move_of_a_host_atom_Å": 1.04, "the_cell's_moment_μB": 0, "highest_filled_orbital": {"eV": -0.3, "percent_on_the_guest": 2}, "lowest_empty_orbital": {"eV": 1.15, "percent_on_the_guest": 5}}, "+1": {"nearest_atoms_Å": {"Se": [2.45, 2.46, 2.75], "Bi": [2.79]}, "largest_move_of_a_host_atom_Å": 0.53, "the_cell's_moment_μB": 0, "highest_filled_orbital": {"eV": -0.23, "percent_on_the_guest": 6}, "lowest_empty_orbital": {"eV": 1.38, "percent_on_the_guest": 1}}}}, "DD-RSH-CAM": {"moments_and_shares": "Hirshfeld's and Voronoi's, in our DFT code", "by_charge": {"+1": {"nearest_atoms_Å": {"Se": [2.46, 2.47, 2.75], "Bi": [2.8]}, "largest_move_of_a_host_atom_Å": 0.53, "the_cell's_moment_μB": 0, "highest_filled_orbital": {"eV": -0.28, "percent_on_the_guest": 4}, "lowest_empty_orbital": {"eV": 1.28, "percent_on_the_guest": 1}}}}}, "structure": {"host": {"relaxed_in": "r²SCAN+rVV10", "relaxed_by": "our DFT code", "cell": {"a": 4.145, "c": 29.28}, "sites": [["Bi", "6c", 0, 0, 0.3994], ["Se", "3a", 0, 0, 0], ["Se", "6c", 0, 0, 0.2143]], "starting_structure": "a measured one from the Crystallography Open Database"}, "defect_in_r²SCAN+rVV10": {"supercell_vectors_Å": [[-10.362, 3.589, 0.0], [-4.145, -4.786, -9.76], [-6.217, -5.982, 9.76]], "the_16_nearest_atoms_from_the_guest_by_charge_Å": {"+1": [["Se", 1.08, 2.2, -0.19], ["Se", -1.33, -2.06, -0.26], ["Se", -1.04, 0.55, 2.47], ["Bi", 1.25, -0.8, -2.34], ["Se", -3.08, 1.75, -0.41], ["Bi", -1.01, 2.98, -1.94], ["Se", 3.16, -1.86, -0.51], ["Bi", -3.1, -0.68, -1.97], ["Se", 3.1, 0.52, 2.34], ["Se", 1.07, -3.04, 2.34], ["Se", -1.02, 0.51, -3.89], ["Bi", 1.09, -0.65, 3.95], ["Bi", 3.19, 2.96, -1.99], ["Bi", -1.0, -4.33, -2.03], ["Se", 1.05, 4.21, 2.4], ["Se", -3.13, -3.12, 2.38]]}}}, "notes": {"on all the methods": ["Charges from +3 to +1 were calculated, in a supercell of 50 atoms whose images lie 11.0 Å apart. There, at one mean-value k-point, away from Γ, VASP relaxed 93 defect structures with PBEsol, and then, with r²SCAN+rVV10, the best at each charge that the defect held. A relaxation stops, often at its first step in the second functional, once it is predicted to gain under 4 meV more in the first or 8 meV in the second (16 after its first step), and that gain is counted. One that runs out of steps may have up to 50 meV left. The size correction (after Kumagai and Oba) uses a static permittivity of 15 to 82 by axis. Of the structures in PBEsol, 72 began from random places, at charges of +3, +2 and +1, and 13 of these came to no usable end. An earlier best structure at each such charge was also relaxed further in PBEsol, towards a tolerance of 0.2 meV. Where PBEsol left other forms near the best there, the lowest few were relaxed in r²SCAN+rVV10 too. Last, two in PBEsol began from the best structure of a nearby charge. That stage, with its finds carried to nearby charges, lowered the first supercell's own state by 0.16 eV at +3 and 0.21 eV at +1.", "Only its likeliest places and some random ones were calculated, so a lower one may have been missed.", "A guest that takes a host atom's site, and leaves that atom between the others, can count as this defect too, but the search often misses such forms. The values aren't compared with those of the two as separate defects, which may cost less.", "Only the nearest neighbours are listed, so longer bonds may be left out.", "Every value leaves out spin–orbit coupling, which in r²SCAN+rVV10 narrows the host's gap by 0.55 eV (91%). It is strong in the 5d shell of Au, so any level or spin that involves that shell is less sure.", "The host was relaxed with its symmetry kept. On a coarser k-mesh that both codes took, VASP's gap with the supercell's PAW files differs from our DFT code's in HSE06 by +0.001 eV (+0.1%), and in DD-RSH-CAM by +0.022 eV (+3.0%).", "DD-RSH-CAM's share of exact exchange comes from the electronic permittivity in r²SCAN, and wasn't made self-consistent. Fitted to the screening in the random-phase approximation on r²SCAN's bands, its inverse range is 1.19 Å⁻¹.", "Spin–orbit coupling closes the host's gap in r²SCAN, or nearly does, and may invert its bands, so that gap's change may understate how far the edges move.", "The search can still miss a lower structure. In 91 settled defects of a random sample, twelve further random starting structures at each charge that they held lowered the least energy at some Fermi level by over 0.1 eV in 11, in r²SCAN's first supercell. The median of those falls was 0.4 eV (17% of the gap), and the largest 1.9 eV. Counting unstable charges too, 27 of 424 states fell by over 0.1 eV. This record's search had one more round than was tested there, and how often that still misses a structure wasn't measured.", "At a charge of +3 and +1, the search's last stage replaced its earlier state, for a gain of under 0.5 eV. That earlier state could still be the lower in a larger supercell or a hybrid.", "To scale any error here, 0.1 eV is 12% of this crystal's gap in HSE06. The tests and other runs of ours that the methods' notes cite mostly used earlier builds of the programs."], "on r²SCAN+rVV10": ["Aligned by the mean electrostatic potential, HSE06's valence-band top lies 0.17 eV below r²SCAN+rVV10's, and its conduction-band bottom 0.05 eV above r²SCAN+rVV10's, whose gap is 0.59 eV with the supercell's settings. Unless it is said below, a deep level stays put while those edges move, so its depth changes by that edge's shift.", "With r²SCAN+rVV10, VASP also relaxed the states that are stable or nearly so in a larger supercell, of 95 atoms whose images lie 14.3 Å apart, and corrected them likewise. That changed their energies by +0.23 eV at +3, +0.02 eV at +2 and +0.05 eV at +1. In that cell they and the perfect crystal were last relaxed with four k-points in place of one, which by itself changed their energies by up to 0.06 eV. The results include those changes, while the structures are the first cell's. Any other charge takes the change of the nearest one that was repeated. Counting from the valence-band top, the first cell alone gave (+3/+1) at 0.01 eV; (+1/0) shallow, under 0.01 eV from the conduction-band bottom by a hydrogen-like model.", "The level (+1/0) is shallow: no supercell had that charge, and a hydrogen-like model with a calculated band mass of 0.17 free-electron masses binds it by under 0.01 eV.", "At a charge of +1, it has 3 Se at 2.46 to 2.73 Å and 1 Bi at 2.77 Å.", "At a charge of +3 it or the atoms near it can rearrange, but the best such structure that was found misses being stable by 0.15 eV where it comes nearest: it has 3 Se at 2.40 to 2.56 Å, and one Se atom has moved 1.0 Å off its site, and two Se have formed a bond of 2.44 Å.", "Where Au has a partly filled d or f shell, its levels are less sure, since r²SCAN misplaces such a shell. No run was made at a charge of 0, so a deeper state there isn't ruled out. No run was made at a negative charge, since the search stops where PBEsol shows no level of the defect's own for more electrons, so such a state isn't ruled out. No sure result came of the search for a distortion that traps an electron at a charge of +3, so a lower state at a charge of +2 may have been missed.", "The chemical potentials rest on energies at 0 K in r²SCAN+rVV10, by our DFT code, of the elements, the host and any competing phases, each relaxed within its symmetry and searched for lower magnetic states in small cells. Those phases were picked from lists of known and predicted crystals by earlier calculations and learned potentials' estimates, so one may have been missed. Unmeasured cells that seem to be only the host with a little of the guest weren't counted."], "on HSE06": ["Our DFT code then relaxed the perfect cell and three of the defect's structures in HSE06, on the same lattice but without dispersion forces. The perfect cell's atoms moved by up to 0.03 Å, which gained 0.04 eV, and the defect's structures were given the same moves beforehand. The valence-band top and the gap of 0.84 eV are HSE06's by our DFT code for the crystal's own cell, whose atoms were relaxed likewise, but on a k-mesh and with its symmetry kept. That widened the gap by 0.03 eV.", "At each structure's end our DFT code searched for a lower electronic state, with the net spin free. The atoms were held in that search, so it can miss a state that is lower only once they have moved. For the states that count it found none more than 0.03 eV lower.", "With r²SCAN+rVV10, VASP also relaxed the states that are stable or nearly so in a larger supercell, of 95 atoms whose images lie 14.3 Å apart, and corrected them likewise. That changed their energies by +0.23 eV at +3, +0.02 eV at +2 and +0.05 eV at +1. In that cell they and the perfect crystal were last relaxed with four k-points in place of one, which by itself changed their energies by up to 0.06 eV. HSE06 wasn't run in that cell, and its energies at those charges are given the same changes. Any other charge takes the change of the nearest one that was repeated.", "As the Fermi level rises through the gap, the defect's charge goes from +3 to +1, then 0. (+3/+1) lies 0.08 eV above the valence-band top and 0.75 eV below the conduction-band bottom. It takes more than one electron at once (negative U), and there the charge +2 lies 0.21 eV higher. (+1/0) is shallow: no supercell had that charge, and a hydrogen-like model with a calculated band mass of 0.17 free-electron masses binds it by under 0.01 eV. No negative state was found to be stable in the gap.", "Counting from the valence-band top, the study from r²SCAN+rVV10's energies, in HSE06's gap of 0.81 eV on r²SCAN's structure, has (+1/0) shallow, under 0.01 eV from the conduction-band bottom by a hydrogen-like model.", "At a charge of +3, it has 3 Se at 2.40 to 2.57 Å, and one Se atom has moved 1.0 Å off its site, and two Se have formed a bond of 2.36 Å. At a charge of +1, it has 3 Se at 2.45 to 2.75 Å and 1 Bi at 2.79 Å.", "The defect's own relaxation in HSE06 gained 0.07 eV at +3, 0.01 eV at +2 and 0.01 eV at +1.", "The following capture's numbers are only for information, and aren't settled, since one of its two states isn't counted as stable. At a charge of +3 the defect can capture an electron from the conduction-band bottom, which frees 0.54 eV. The atoms then rearrange, by 28.1 amu^½ Å in mass-weighted distance, and give 0.50 eV to phonons, so the emission peaks at 0.04 eV. Of that relaxation, 0.06 eV is the correction for the cell's size, mostly for the ions' polarisation beyond it. The motion and its forces are only those within the cell. An atom moves by 1.5 Å or more, even to the nearest copy of the final structure. By the forces that set off that motion, the phonons' mean energy is 17 meV, and so the Huang–Rhys factor is 29. That makes the band 0.22 eV wide at half its height in the cold, and 0.38 eV at 300 K. The two states' parabolas cross 0.00 eV up, which is the classical barrier to capture without light. Any error in HSE06's gap passes into these energies. This capture is at the level (+3/+2), 0.30 eV above the valence-band top and 0.54 eV below the conduction-band bottom. That isn't among the levels above, since the state at a charge of +2 misses being stable by 0.21 eV where it comes nearest. In that state, with one unpaired electron and 57% of the atoms' spin on one Au and four Se, it has 6 Se at 2.70 to 2.85 Å and 2 Bi at 3.24 Å.", "Where Au has a partly filled d or f shell, its levels are less sure, since its starting structures and spins come from semilocal functionals, and a hybrid too can misplace such a shell. No run was made at a charge of 0, so a deeper state there isn't ruled out. No run was made at a negative charge, since the search stops where PBEsol shows no level of the defect's own for more electrons, so such a state isn't ruled out. That near the valence-band top, and at so high a charge, (+3/+1) may not lie in the gap at all, given the error of the correction for the cell's size. No sure result came of the search for a distortion that traps an electron at a charge of +3, so a lower state at a charge of +2 may have been missed.", "A shallow level's depth isn't the hybrid's own, since the model takes the mass and permittivity that the study in r²SCAN used."], "on DD-RSH-CAM": ["Our DFT code then relaxed the perfect cell and three of the defect's structures in DD-RSH-CAM, on the same lattice but without dispersion forces. The perfect cell's atoms moved by up to 0.01 Å, which gained 0.01 eV, and the defect's structures were given the same moves beforehand. The valence-band top and the gap of 0.75 eV are DD-RSH-CAM's by our DFT code for the crystal's own cell, whose atoms were relaxed likewise, but on a k-mesh and with its symmetry kept. That widened the gap by 0.02 eV. DD-RSH-CAM's share of exact exchange falls from 100% at short range to 6% at long range, which is the inverse of the crystal's electronic permittivity, and is half way between at 0.4 Å.", "At each structure's end our DFT code searched for a lower electronic state, with the net spin free. The atoms were held in that search, so it can miss a state that is lower only once they have moved. For the states that count it found none more than 0.03 eV lower.", "With r²SCAN+rVV10, VASP also relaxed the states that are stable or nearly so in a larger supercell, of 95 atoms whose images lie 14.3 Å apart, and corrected them likewise. That changed their energies by +0.23 eV at +3, +0.02 eV at +2 and +0.05 eV at +1. In that cell they and the perfect crystal were last relaxed with four k-points in place of one, which by itself changed their energies by up to 0.06 eV. DD-RSH-CAM wasn't run in that cell, and its energies at those charges are given the same changes. Any other charge takes the change of the nearest one that was repeated.", "As the Fermi level rises through the gap, the defect's charge goes from +1 to 0. (+1/0) is shallow: no supercell had that charge, and a hydrogen-like model with a calculated band mass of 0.17 free-electron masses binds it by under 0.01 eV. No negative state was found to be stable in the gap.", "Counting from the valence-band top, the study from r²SCAN+rVV10's energies, in HSE06's gap of 0.8 eV, has (+1/0) shallow, under 0.01 eV from the conduction-band bottom by a hydrogen-like model.", "At a charge of +1, it has 3 Se at 2.46 to 2.75 Å and 1 Bi at 2.80 Å.", "At a charge of +3 it can rearrange, but the best such structure that was found misses being stable by 0.02 eV where it comes nearest: it has 3 Se at 2.42 to 2.58 Å, and one Se atom has moved 1.0 Å off its site, and two Se have formed a bond of 2.37 Å.", "The defect's own relaxation in DD-RSH-CAM gained 0.05 eV at +3, 0.01 eV at +2 and 0.01 eV at +1.", "Where Au has a partly filled d or f shell, its levels are less sure, since its starting structures and spins come from semilocal functionals, and a hybrid too can misplace such a shell. No run was made at a charge of 0, so a deeper state there isn't ruled out. No run was made at a negative charge, since the search stops where PBEsol shows no level of the defect's own for more electrons, so such a state isn't ruled out. No sure result came of the search for a distortion that traps an electron at a charge of +3, so a lower state at a charge of +2 may have been missed.", "A shallow level's depth isn't the hybrid's own, since the model takes the mass and permittivity that the study in r²SCAN used."]}, "run_times": ["HSE06 single point, with a search for lower states, in our DFT code, 2 runs (50 to 51 atoms): 274 to 281 s each on 8 vCPUs (AMD EPYC).", "HSE06 relaxation, with a search for lower states, in our DFT code, 5 runs (50 to 51 atoms): 186 to 1,493 s each on 8 vCPUs (AMD EPYC, Intel Xeon).", "HSE06 band edges of the host in our DFT code, 2 runs (5 atoms): 9 s each on 16 vCPUs (Intel Xeon).", "HSE06 relaxation of the host's own cell in our DFT code (5 atoms): 45 s on 8 vCPUs (Intel Xeon).", "DD-RSH-CAM single point, with a search for lower states, in our DFT code (50 atoms): 323 s on 8 vCPUs (AMD EPYC).", "DD-RSH-CAM relaxation, with a search for lower states, in our DFT code, 4 runs (50 to 51 atoms): 380 to 1,431 s each on 8 vCPUs (AMD EPYC).", "DD-RSH-CAM band edges of the host in our DFT code, 2 runs (5 atoms): 9 to 12 s each on 16 vCPUs (Intel Xeon).", "DD-RSH-CAM relaxation of the host's own cell in our DFT code (5 atoms): 32 s on 8 vCPUs (AMD EPYC).", "HSE06 single point of a reference in our DFT code (1 atoms): 9 s on 8 vCPUs (AMD EPYC).", "r²SCAN+rVV10 single point, with a search for lower states, in our DFT code, 2 runs (50 to 51 atoms): 47 to 154 s each on 8 vCPUs (AMD EPYC, Intel Xeon).", "r²SCAN+rVV10 single point of a reference in our DFT code (1 atoms): 4 s on 8 vCPUs (AMD EPYC)."]}